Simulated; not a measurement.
{"formula": "Dy2Ni3B6", "space_group": "Cmmm", "property": "magnetic ground state among collinear orders", "method": {"name": "r²SCAN", "program": "our DFT code", "known_error": "On metals of V to Ni other than oxides and halides in our tests, it told rightly whether a magnet has a net moment or is an antiferromagnet in 82 of 96, made strong magnets' net moments 14% too large on average, and gave moments to 13 of 22 that have no magnetic order. Its competing phases and elements may have used one too. Put on one zero, their energies agreed within 0.13 meV per atom in nine of ten, but about one magnetic run in fifty ended in another state."}, "notes": ["The moments are spins alone, and a site's is that within a sphere whose radius is about 0.4 of its atom's shortest bond.", "A label such as Ni1 counts that element's sites, in the structure's order.", "The polarisation is averaged over about 0.1 eV.", "Moments that are too large can reverse the polarisation's sign, as they do in iron.", "Dy is calculated as trivalent, with its 4f electrons held in the core, so their moment and levels are left out. Its PAW file is pslibrary's, regenerated with an added f projector that was set by agreement with VASP.", "In our tests r²SCAN made most magnetic metals' net moments too large, a few by over half. A weak moment can be several times too large, and even a large one may not be real."], "caution": "Some of these results are doubtful; see the notes after them.", "structure": {"cell": {"a": 7.694, "b": 8.627, "c": 3.455}, "sites": [["Dy", "4i", 0, 0.2249, 0], ["Ni", "2c", 0.5, 0, 0.5], ["Ni", "4g", 0.2736, 0, 0], ["B", "4h", 0.1133, 0, 0.5], ["B", "8q", 0.2344, 0.3508, 0.5]], "relaxed_in": "r²SCAN", "starting_structure": "a calculated one from the Materials Project"}, "values": {"magnetic_order_without_4f_moments": "ferromagnetic", "kind_of_order_is_decided_in_this_method": false, "net_moment_without_4f_moments_μB_per_formula_unit": 0.55, "magnetisation_without_4f_moments_T": 0.055, "site_moments_without_4f_moments_μB": {"Ni1": 0.29, "Ni2": 0.12}, "spin_polarisation_at_fermi_level_percent_without_4f_moments": 18, "list_of_orders": [{"order": "parallel spins", "energy_meV_per_magnetic_atom": 0}, {"order": "spins opposed in half of the Ni1–Ni1 pairs at 5.78 Å", "energy_meV_per_magnetic_atom": 3.4}, {"order": "spins opposed in all of the Ni1–Ni1 pairs at 5.78 Å", "energy_meV_per_magnetic_atom": 3.6}, {"order": "no moments", "energy_meV_per_magnetic_atom": 10.2}]}, "ground_state": {"method": "r²SCAN", "program": "our DFT code", "energy_above_hull_meV_per_atom": 4}, "notes_on_the_results": {"notes": ["By their coarse meshes of k-points, the list's energies can be several meV off.", "The magnetic order is undecided, since the lowest states are too close to rank with confidence. One of them has opposed spins and no net moment, and the values are for another. DFT often gives a metal weak moments, outside its 4f shells, that the real one lacks, so this one's may not be real.", "This is the lowest state found from eight collinear starts. The list's distances and energies, per magnetic atom, are from rougher runs with fewer k-points, on the structure relaxed from parallel spins. With the full k-points, and relaxed only where that promised a gain, the best other state lies 2.6 meV per magnetic atom higher. The atoms that count as magnetic here are 1/3 of the Ni."]}}